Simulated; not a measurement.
{"formula": "SrCr2(P2O7)2", "space_group": "P-1", "property": "surface energy and band edges", "of": {"face": "(0 0 1)", "termination": "half a plane of Cr, with O at 0.45 Å beneath it as cut"}, "method": {"name": "r²SCAN+U (U = 1 eV on Cr) on a slab", "program": "dft"}, "notes": ["The cut leaves half of one plane on each side, and a face that ends in a whole plane can have very different values.", "The cut breaks 9.3 Cr–O (1.94 to 2.03 Å) bonds per nm², for the two new faces together.", "With a U, the d or f electrons at a face may have several states, and no other was sought.", "The slab is bare and stoichiometric. A learned potential (PET-OMat) chose its cut and starting positions, from which r²SCAN+U relaxed it, with its middle held.", "The remaining notes are on the crystal's structure and ground state.", "In our tests on oxides, the gap in r²SCAN with a U missed measured ones by 0.5 eV on average, and was about as often too wide as too narrow.", "r²SCAN+U can choose the wrong magnetic order, or give one to a crystal that really has none."], "caution": "Some of these results are doubtful; see the notes after them.", "structure": {"cell": {"a": 4.777, "b": 7.084, "c": 7.736, "alpha": 90.43, "beta": 92.16, "gamma": 106.69}, "sites": [["Sr", "1a", 0, 0, 0], ["Cr", "1b", 0, 0, 0.5], ["Cr", "1e", 0.5, 0.5, 0], ["P", "2i", 0.0378, 0.6229, 0.7557], ["P", "2i", 0.3813, 0.7644, 0.304], ["O", "2i", 0.0967, 0.8152, 0.6619], ["O", "2i", 0.1139, 0.3539, 0.0768], ["O", "2i", 0.1775, 0.8968, 0.2985], ["O", "2i", 0.1887, 0.5477, 0.3549], ["O", "2i", 0.316, 0.5672, 0.7897], ["O", "2i", 0.3795, 0.1856, 0.5587], ["O", "2i", 0.4859, 0.7541, 0.1182]], "relaxed_in": "r²SCAN+U (U = 1 eV on Cr)", "starting_structure": "a guess, made by putting other elements into another crystal's structure, and relaxing or resizing it with learned potentials", "slab": {"atoms": 84, "thickness_A": 15.5, "surface_cell": {"a": 7.08, "b": 9.55, "gamma": 73.3}}}, "values": {"surface_energy_J_per_m2": null, "ionisation_energy_eV": null, "electron_affinity_eV": null}, "ground_state": {"method": "r²SCAN+U", "program": "dft", "energy_above_hull_meV_per_atom": 0, "magnetic_order": "ferromagnetic", "kind_of_order_is_decided_in_this_method": false}, "notes_on_the_results": {"notes": ["More than 3.5 Å below the face, neighbouring atoms move 0.5 Å against each other as the slab relaxes, so it may no longer be a piece of this crystal. So its figures are unreliable, and none is given as a value.", "The remaining notes are on the crystal's structure and ground state.", "The magnetic order is undecided, since the lowest states are too close to rank with confidence.", "The gap depends on the order: in r²SCAN+U and on the same k-points, another state, with opposed spins and no net moment, has a gap that is 0.24 eV wider."], "on_the_method": {"known_error": "None applies, since it gives no value."}}, "run_times": {"this_property": ["The learned potential PET-OMat, first guess at the structure, which DFT may not use (21 atoms): 9 s on 4 vCPUs (Intel Xeon).", "The learned potential PET-OMat, screening and relaxations of candidate slabs, 4 runs: from 5.2 min (at most 96 atoms, 1 face) to 8.2 min (at most 96 atoms, 13 faces) on 16 vCPUs, summing to 25 min.", "r²SCAN+U relaxation in a fixed cell, 7 runs (6 k-points, spin-polarised, cell with vacuum): from 1.9 min (84 atoms, 8 steps) to 3.8 min (126 atoms, 8 steps) on 16 vCPUs (AMD EPYC), summing to 18 min.", "r²SCAN+U single point, 13 runs (spin-polarised): from 10 s (21 atoms, 54 k-points) to 2.3 min (126 atoms, 9 k-points, cell with vacuum) on 16 vCPUs (AMD EPYC), summing to 13 min.", "r²SCAN+U single point with band energies, 4 runs (spin-polarised): from 8 s (21 atoms, 30 k-points, bands at 1 k-point) to 4.4 min (126 atoms, 6 k-points, bands at 17 k-points, cell with vacuum) on 16 vCPUs (AMD EPYC), summing to 13 min.", "r²SCAN+U single point with band energies (21 atoms, 24 k-points, bands at 1 k-point, spin-polarised): 15 s on 4 vCPUs (AMD EPYC).", "HSE06 single point with band energies (21 atoms, 24 k-points, bands at 6 k-points, spin-polarised): 40 s on 16 vCPUs (AMD EPYC).", "HSE06 single point, 2 runs (84 atoms, spin-polarised, cell with vacuum): 3.0 min (2 k-points) and 4.0 min (4 k-points) on 16 vCPUs (AMD EPYC).", "Together these used 20 vCPU-hours.", "These runs were for 4 cuts of its faces together."]}}